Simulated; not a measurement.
{"formula": "Ga7AlAs8", "space_group": "F-43m", "property": "second-order optical susceptibility", "method": {"name": "r²SCAN perturbation theory to third order, for the electrons at low frequency with the ions held", "program": "The DFT code, with our own scripts for the figures over directions", "known_error": "In our tests on CdTe, ZnGeP₂, GaAs and ZnO, whose gaps in r²SCAN are under 1.5 eV, the largest entries were 1.2, 1.2, 1.35 and 3.2 times those measured with infrared light (ZnO's by Zu et al., arXiv:2304.14532), and a smaller entry was far rougher."}, "notes": ["The response has local fields but no excitons, and keeps r²SCAN's own gap, which is about 1.1 eV on its k-mesh, though a mesh can miss the band edges.", "d is half of χ⁽²⁾, in Voigt's notation with x, y and z along a, b and c. Symmetry, and Kleinman's at low frequency, gives the entries that aren't listed, and all change sign in the inverted crystal.", "A powder's d is Kurtz and Perry's root mean square over orientations, which ignores phase matching. The largest d is a size, without its sign.", "A direction in square brackets is a lattice vector's."], "values": {"powder_d_pm_per_V": 80.0, "largest_d_with_pump_and_harmonic_polarised_alike_pm_per_V": 109, "light_polarised_for_that_d": "along [111]", "d_pm_per_V": {"d14": -94.7}, "refractive_index": 3.335, "miller_ratio_pm_per_V": 0.077}, "structure": {"cell": {"a": 11.337}, "sites": [["Ga", "4a", 0, 0, 0], ["Ga", "24g", 0.0002, 0.25, 0.25], ["Al", "4b", 0.5, 0.5, 0.5], ["As", "16e", 0.3751, 0.3751, 0.3751], ["As", "16e", 0.875, 0.875, 0.875]], "relaxed_in": "r²SCAN", "starting_structure": "an ordered model of a disordered alloy, made by putting other elements into a structure from the Materials Project or the Crystallography Open Database and relaxing it with the learned potential PET-OMat"}, "ground_state": {"method": "r²SCAN", "program": "dft", "energy_above_hull_meV_per_atom": 1, "magnetic_order": "none"}, "notes_on_the_results": {"notes": ["Miller's ratio is the powder's d over the cube of the mean linear susceptibility. The run bounds its own numerical error at 0.37 pm/V in an entry of d.", "The remaining notes are on the crystal's structure and ground state.", "At its size, the gap in r²SCAN is typically 20 to 40% too narrow, by our tests, and can be under half the real one."]}, "run_times": {"this_property": ["r²SCAN DFPT Raman tensors and χ⁽²⁾ with their ground state (16 atoms, 3×3×3 k-mesh, 5×5×5 k-mesh for the density and further k-points of its own for the field's response): 9.8 min on 16 vCPUs (AMD EPYC)."]}}